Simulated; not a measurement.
{"formula": "Ca2InGaSe5", "space_group": "Cmc2_1", "property": "orbital make-up of the electronic states", "method": {"name": "r²SCAN+rVV10, with Löwdin's projections of the states", "program": "our DFT code", "known_error": "In our tests on 61 crystals, our DFT code and VASP agreed within 0.05 eV on a centre and 1 point on a share nine times in ten, but another choice of orbitals often changes a share by 10 to 60% of itself, and typically moves a centre by 0.1 eV, or by 0.3 for an early metal's d and 0.7 for a metal's p."}, "notes": ["Our DFT code projects the states on free atoms' orbitals, made orthogonal by Löwdin's method, and our own script averages over energy, so counts and shares are approximate.", "A shell's centre is the mean energy of the middle 80% of its filled states, over all its element's atoms, and its marks are the means around their 10% and 90% points. Its count includes its share of the bonds, so a formally empty shell has one too.", "Energies are from the valence-band top, and states are counted down to −17 eV. A shell may have gaps between its marks, so its centre is a mean and needn't be a level. Weight in a distant band can pull a mark far out, and the centre too.", "The shares of the highest filled and the lowest empty state are means over any states that are degenerate with them. Those within 0.3 eV can differ, since a flatter band nearby can outweigh that state.", "The rest of the states lies in shells that aren't named, such as most elements' outer s, or in no orbital, as between the atoms. Most metals' empty p shells aren't projected on, so their neighbours' counts and shares take in part of that weight.", "The empty d shell of Ca is projected on for the shares, and not for the counts.", "The d shell of Ca is wide enough to take in part of the neighbours' states, so its weight in the filled states can be too high.", "These states are calculated without spin–orbit coupling, which would split In 5p and Se 4p.", "The remaining notes are on the crystal's structure and ground state.", "The gap in r²SCAN+rVV10 is typically 20 to 30% too narrow, by our tests."], "structure": {"cell": {"a": 3.926, "b": 18.263, "c": 12.232}, "sites": [["Ca", "4a", 0, 0.1097, 0], ["Ca", "4a", 0, 0.1207, 0.3634], ["In", "4a", 0, 0.2196, 0.6434], ["Ga", "4a", 0, 0.4396, 0.23], ["Se", "4a", 0, 0.0448, 0.6165], ["Se", "4a", 0, 0.2817, 0.9905], ["Se", "4a", 0, 0.314, 0.2956], ["Se", "4a", 0, 0.3616, 0.6758], ["Se", "4a", 0, 0.4994, 0.3999]], "relaxed_in": "r²SCAN+rVV10", "starting_structure": "a calculated one from the Alexandria database"}, "values": {"filled_shells": {"In 5s": {"electrons_per_atom": 1.0, "centre_eV": -5.69, "lower_mark_eV": -11.8, "upper_mark_eV": -3.4}, "In 5p": {"electrons_per_atom": 1.6, "centre_eV": null, "lower_mark_eV": null, "upper_mark_eV": -1.4}, "Ga 4s": {"electrons_per_atom": 1.0, "centre_eV": -7.12, "lower_mark_eV": -13.3, "upper_mark_eV": -4.1}, "Ga 4p": {"electrons_per_atom": 1.8, "centre_eV": null, "lower_mark_eV": null, "upper_mark_eV": -1.5}, "Se 4p": {"electrons_per_atom": 4.9, "centre_eV": -1.97, "lower_mark_eV": -4.5, "upper_mark_eV": -0.5}}, "shares_within_0.3_eV_of_the_valence_band_top_percent": {"Se 4p": 91, "Ca 3d": 3, "Ga 4p": 1, "In 5p": 1, "the rest": 3}, "shares_within_0.3_eV_of_the_conduction_band_bottom_percent": {"In 5s": 30, "Se 4p": 29, "Ga 4s": 11, "Ca 3d": 10, "Ga 4p": 6, "In 5p": 3, "the rest": 12}, "shares_of_the_highest_filled_state_percent": {"Se 4p": 90, "Ga 4p": 2, "Ca 3d": 2, "In 5p": 1, "the rest": 4}, "shares_of_the_lowest_empty_state_percent": {"Ga 4s": 30, "Se 4p": 28, "In 5s": 14, "Ga 4p": 8, "Ca 3d": 6, "In 5p": 2, "the rest": 13}}, "ground_state": {"method": "r²SCAN+rVV10", "program": "our DFT code", "energy_above_hull_meV_per_atom": 37, "magnetic_order": "none"}, "notes_on_the_results": {"notes": ["Part of In 5p lies far down, among the s bands, which pull its lower mark down to −12.6 eV, and can pull its centre too, which comes out at −5.53 eV, so neither is given as a value.", "Part of Ga 4p lies far down, among the s bands, which pull its lower mark down to −12.6 eV, and can pull its centre too, which comes out at −5.71 eV, so neither is given as a value."]}, "run_times": {"this_property": ["Our DFT code, r²SCAN+rVV10 single point with density of states, 2 runs (18 atoms, 147 k-points, 1,125-point k-mesh for the density of states): 2.9 to 3.2 min each on 16 vCPUs (AMD EPYC).", "Of these, the runs added for the analysis of the shells (methods run: r²SCAN+rVV10) used 46 vCPU-minutes.", "Of these, the runs added for the analysis of the band edges (methods run: r²SCAN+rVV10) used 51 vCPU-minutes.", "A calculation may also rest on runs that weren't added for it."]}}